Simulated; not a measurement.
{"formula": "MgFeAlO4", "space_group": "P4_122", "property": "relaxed structure and formation energy", "method": {"name": "r²SCAN+U (U = 2.5 eV on Fe)", "program": "dft", "known_error": "On oxides and halides with a U in our tests, it missed measured formation enthalpies by 0.03 eV per atom and volumes by 1% on average. Its competing phases and elements may have used any of our builds. Put on one zero, their energies agreed within 0.13 meV per atom in nine of ten, but about one magnetic run in fifty ended in another state."}, "notes": ["A learned potential took the relaxation's first steps, and DFT finished it. No distortion of lower symmetry was looked for, except any that an order of spins or orbitals brings, so the crystal may be unstable against one.", "The hull is built from a list of measured and predicted phases of these elements, in the same method. Most of those were relaxed by a learned potential and then loosely by DFT, which in a few left the potential's cell as it was.", "The energies of the metals with a U, and of O₂, F₂ and Cl₂, each have a shift that is fitted to measured formation enthalpies.", "A label such as O1 counts that element's sites, in the structure's order.", "The formation energy is relative to hcp Mg, Fe's fitted energy, fcc Al and O₂'s fitted energy.", "Its gap is called direct or indirect in the zone of the magnetic cell, which is twice as large as the crystal's primitive cell and folds its bands.", "In our tests on oxides, the gap in r²SCAN with a U missed measured ones by 0.5 eV on average, and was about as often too wide as too narrow.", "r²SCAN+U can choose the wrong magnetic order, or give one to a crystal that really has none."], "structure": {"cell": {"a": 5.864, "c": 8.246}, "sites": [["Mg", "4c", 0.2512, 0.2512, 0.375], ["Fe", "4a", 0, 0.2577, 0], ["Al", "4b", 0.5, 0.2581, 0], ["O", "8d", 0.0314, 0.2625, 0.7539], ["O", "8d", 0.2622, 0.4819, 0.9819]], "relaxed_in": "r²SCAN+U (U = 2.5 eV on Fe)", "before_relaxation": {"source": "a calculated one from the Open Quantum Materials Database", "space_group": "P4_122", "cell": {"a": 5.845, "c": 8.225}, "sites": [["Mg", "4c", 0.2508, 0.2508, 0.375], ["Fe", "4a", 0, 0.257, 0], ["Al", "4b", 0.5, 0.2574, 0], ["O", "8d", 0.0302, 0.2617, 0.7539], ["O", "8d", 0.2615, 0.4825, 0.9827]]}}, "values": {"formation_energy_eV_per_atom": -2.699, "energy_above_hull_meV_per_atom": 26, "band_gap_eV": 2.44, "gap_is_direct": false, "least_direct_gap_eV": 2.53, "density_g_per_cm3": 4.01, "volume_Å3_per_atom": 10.13, "magnetic_order": "antiferromagnetic", "kind_of_order_is_decided_in_this_method": true, "net_moment_μB_per_formula_unit": 0.0, "dimensions_of_bonding": 3, "is_polar": false, "nearest_neighbours_Å": {"Al–O": 1.92, "Mg–O": 1.96, "Fe–O": 2.03}, "neighbours": {"Mg": "4 O (2 at 1.96 and 2 at 1.97 Å) [MgO₄ tetrahedron]", "Fe": "6 O (4 at 2.03 and 2 at 2.04 Å) [FeO₆ octahedron, angles 81 to 99°]", "Al": "6 O (4 at 1.92 and 2 at 1.93 Å) [AlO₆ octahedron, angles 83 to 96°]", "O1": "1 Al at 1.93 Å, 1 Mg at 1.97 Å and 2 Fe at 2.03 and 2.04 Å", "O2": "2 Al at 1.92 Å, 1 Mg at 1.96 Å and 1 Fe at 2.03 Å"}, "shortest_distances_of_other_pairs_Å": {"Al–Al": 2.88, "Fe–Al": 2.93, "Fe–Fe": 2.97, "Mg–Al": 3.39, "Mg–Fe": 3.4, "Mg–Mg": 3.57}, "lowest_mixture_of_other_formulas": [{"formula": "MgAl2O4", "space_group": "Fd-3m", "share_of_atoms": 0.5, "formation_energy_eV_per_atom": -3.339, "structure_is_from": "the Materials Project"}, {"formula": "MgFe2O4", "space_group": "P4_122", "share_of_atoms": 0.5, "formation_energy_eV_per_atom": -2.111, "structure_is_from": "the Materials Project"}], "energy_above_that_mixture_meV_per_atom": 26}, "measured": ["Measured on MgAlFeO4 (spinel, Fd-3m): saturation moment per atom 0.043 μB."], "notes_on_the_results": {"notes": ["Through its 4 O, Mg shares corners with 6 Fe and 6 Al. Through its 6 O, Fe shares edges with 2 Fe and 4 Al, and corners with 6 Mg. Through its 6 O, Al shares edges with 4 Fe and 2 Al, and corners with 6 Mg.", "Another structure of this formula, one from the Materials Project in space group Imma, lies 5 meV per atom above the crystal, which counts as a tie, and its volume is about 2% smaller.", "Occupations of the d shells' natural orbitals, out of 1 for each spin, with U = 2.5 eV on Fe: Fe, majority 1.00 × 3, 0.99 × 2 and minority 0.28 × 2, 0.08, 0.07 × 2."]}, "run_times": {"relaxation_and_ground_state": ["The learned potential PET-OMat, first guess at the structure, which DFT may not use (28 atoms): 10 s on 4 vCPUs (AMD EPYC).", "r²SCAN+U single point, 6 runs (28 atoms): from 17 s (36 k-points, light settings) to 37 s (36 k-points, spin-polarised) on 4 vCPUs (AMD EPYC), summing to 2.9 min.", "r²SCAN+U single point, 8 runs (spin-polarised): from 13 s (56 atoms, 16 k-points, light settings) to 36 s (56 atoms, 96 k-points) on 16 vCPUs (AMD EPYC), summing to 2.7 min.", "r²SCAN+U relaxation, 2 runs (28 atoms, 36 k-points, spin-polarised): 19 s (5 steps) and 27 s (6 steps) on 16 vCPUs (AMD EPYC).", "r²SCAN+U search for the lowest filling of the orbitals (28 atoms, 8 k-points, spin-polarised, light settings): 7.3 min on 4 vCPUs (AMD EPYC).", "r²SCAN+U single point with band energies, 3 runs (56 atoms, 96 k-points, spin-polarised): from 1.7 min (bands at 53 k-points) to 2.5 min (bands at 45 k-points) on 16 vCPUs (AMD EPYC), summing to 6.0 min.", "Together these used 3.2 vCPU-hours."]}}